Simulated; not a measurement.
{"formula": "CsCu2TcBr8", "space_group": "C2/m", "property": "effective masses", "method": {"name": "r²SCAN+rVV10 without spin–orbit coupling or phonons, as the bare bands' conductivity masses, averaged over each edge's carriers at 300 K", "program": "The DFT code and BoltzTraP2 26.3.1", "known_error": "Our tests don't cover masses that fail their checks, or that are from a gap under 0.1 eV."}, "notes": ["Carrier masses, by BoltzTraP2 on the DFT code's bands in r²SCAN+rVV10 without spin–orbit coupling, whose gap is 0.05 eV. They are averaged over the carriers in all of a band edge's valleys at 300 K, with one relaxation time, and over magnetic domains. The figures in these notes are only a guide, and aren't given as values.", "The remaining notes are on the crystal's structure and ground state.", "r²SCAN binds monovalent Cu in halides too weakly against divalent Cu and the metal, by 0.3 to 0.5 eV for each Cu atom in our tests against measurement. So it makes the real CuCl, CuBr and CuI unstable, and halides with less Cu too stable.", "Without a U, the gap in r²SCAN+rVV10 of a compound with moments on an open d shell can be several times too narrow.", "r²SCAN+rVV10 can choose the wrong magnetic order, or give one to a crystal that really has none."], "caution": "Some of these results are doubtful; see the notes after them.", "values": {"electron_mass_mₑ": null, "hole_mass_mₑ": null}, "structure": {"cell": {"a": 10.509, "b": 7.17, "c": 9.779, "beta": 100.55}, "sites": [["Cs", "2a", 0, 0, 0], ["Cu", "4i", 0.3725, 0, 0.7036], ["Tc", "2c", 0, 0, 0.5], ["Br", "4i", 0.2362, 0, 0.4832], ["Br", "4i", 0.3357, 0, 0.9274], ["Br", "8j", 0.037, 0.247, 0.6869]], "relaxed_in": "r²SCAN+rVV10", "starting_structure": "a calculated one from the Alexandria database"}, "ground_state": {"method": "r²SCAN+rVV10", "program": "dft", "energy_above_hull_meV_per_atom": 78, "magnetic_order": "antiferromagnetic"}, "notes_on_the_results": {"notes": ["Electrons: 8.50 mₑ at 19° from a, 8.91 along b and 11.7 at 19° from the normal to the ab plane, with a harmonic mean of 9.51. Their density-of-states mass, with all bands and valleys, is 5.57 mₑ. At the edge's own wavevector, the next band of its spin lies 0.83 eV higher. Among the states within 0.1 eV of the edge, that vertical distance falls to about 0.77 eV.", "Holes: 3.12 mₑ at 7° from c, 4.66 along b and 8.81 at 7° from the normal to the bc plane, with a harmonic mean of 4.62. Their density-of-states mass, with all bands and valleys, is 5.19 mₑ. At the edge's own wavevector, the next band of its spin lies 0.20 eV lower. Among the states within 0.1 eV of the edge, that vertical distance falls to about 0.08 eV.", "The magnetic cell is twice as large as the crystal's primitive cell. That folds the bands, so the next band can be the same one, brought from another wavevector.", "With a gap under 0.1 eV the masses are unsure, since a slight error in the levels could close it, or change a light mass greatly."]}, "run_times": {"this_property": ["r²SCAN+rVV10 single point with band energies, 5 runs (24 atoms, 128 k-points, spin-polarised): from 71 s (bands at 20 k-points) to 3.7 min (bands at 320 k-points) on 16 vCPUs (Intel Xeon), summing to 12 min.", "BoltzTraP2, band interpolation and Boltzmann transport (24 atoms, 18 bands, 256 irreducible k-points): 8 s on 4 vCPUs (Intel Xeon).", "Together these used 3.2 vCPU-hours."]}}